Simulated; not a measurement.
{"formula": "Bi2S6O21", "space_group": "P-1", "property": "point defect", "of": {"defect": "F on O's site", "site": ["O", "2i", 0.2609, 0.7162, 0.442]}, "method": {"name": "r²SCAN supercell at one k-point, searched from several starting structures in PBEsol, corrected for its size, and set against HSE06's band edges, with the energies of the states that are stable or nearly so from a larger supercell of 232 atoms", "program": "VASP 6.6.1, with our DFT code for the band edges and the permittivity, and pydefect 0.10.1 for the correction", "known_error": "Twenty donors' levels were 0.15 eV from measured ones on average, but the seven deeper than 0.1 eV were 0.4 off and the worst 1.4, and localised holes were up to 0.8 eV too deep; formation energies were 0.5 eV off for Schottky and Frenkel pairs, nearly all in halides, and a like calculation of neutral oxygen vacancies was 0.8 eV off; those tests had no larger supercell."}, "notes": ["The remaining notes are on the crystal's structure and ground state.", "With spin–orbit coupling a gap in r²SCAN is usually too narrow, so it needn't be nearer the real one than the gap without."], "caution": "Some of these results are doubtful; see the notes after them.", "values": {"host_band_gap_eV": 5.95, "stable_charges": [1, 0, -1], "transition_levels": [{"charges": "+1/0", "above_valence_band_eV": null, "below_conduction_band_eV": null}, {"charges": "0/-1", "above_valence_band_eV": 3.33, "below_conduction_band_eV": 2.62, "kind": "hole localised at the defect"}], "formation_energy_with_fermi_level_at_valence_band_top_eV": {"+1": -2.03, "0": 0.61, "-1": 3.94}, "formation_energy_with_fermi_level_in_mid_gap_eV": 0.61, "growth_for_these_energies": {"favours_the_defect": "most", "chemical_potentials_from_elements_at_0_K_eV": {"F": -2.49, "O": -1.6}, "in_equilibrium_with": ["elemental S", "solid BiF₃ from the Materials Project", "solid SO₂F₂ from the Materials Project"]}, "unpaired_electrons": {"+1": 0, "0": 1, "-1": 0}}, "structure": {"cell": {"a": 6.623, "b": 10.239, "c": 11.66, "alpha": 90.78, "beta": 96.42, "gamma": 94.46}, "sites": [["Bi", "2i", 0.0821, 0.0927, 0.2639], ["Bi", "2i", 0.3326, 0.4138, 0.7196], ["S", "2i", 0.0812, 0.8112, 0.4512], ["S", "2i", 0.1413, 0.445, 0.2375], ["S", "2i", 0.172, 0.1672, 0.9297], ["S", "2i", 0.2023, 0.6686, 0.9063], ["S", "2i", 0.4268, 0.0694, 0.7733], ["S", "2i", 0.4586, 0.7022, 0.5398], ["O", "2i", 0.0028, 0.9106, 0.1304], ["O", "2i", 0.0054, 0.5087, 0.6904], ["O", "2i", 0.0236, 0.422, 0.1108], ["O", "2i", 0.0314, 0.8035, 0.569], ["O", "2i", 0.0747, 0.2476, 0.6344], ["O", "2i", 0.16, 0.9409, 0.42], ["O", "2i", 0.1761, 0.7761, 0.8259], ["O", "2i", 0.1834, 0.1666, 0.0529], ["O", "2i", 0.206, 0.2969, 0.8826], ["O", "2i", 0.2148, 0.3203, 0.2734], ["O", "2i", 0.2256, 0.703, 0.0254], ["O", "2i", 0.2433, 0.0081, 0.707], ["O", "2i", 0.2609, 0.7162, 0.442], ["O", "2i", 0.306, 0.5423, 0.2217], ["O", "2i", 0.3455, 0.5789, 0.8708], ["O", "2i", 0.3702, 0.0881, 0.9049], ["O", "2i", 0.3736, 0.6258, 0.6294], ["O", "2i", 0.4087, 0.0141, 0.2096], ["O", "2i", 0.4178, 0.3733, 0.5282], ["O", "2i", 0.4577, 0.1683, 0.426], ["O", "2i", 0.4846, 0.1992, 0.7338]], "relaxed_in": "r²SCAN", "starting_structure": "a calculated one from the Materials Project"}, "ground_state": {"method": "r²SCAN", "program": "our DFT code", "energy_above_hull_meV_per_atom": 0, "magnetic_order": "none"}, "notes_on_the_results": {"notes": ["Charges from +1 to −1 were calculated, in a supercell of 116 atoms whose images lie 11.8 Å apart. There, at one mean-value k-point, away from Γ, VASP relaxed 33 defect structures with PBEsol, and then, with r²SCAN, the best at each charge that the defect held. A relaxation stops, often at its first step in the second functional, once it is predicted to gain under 4 meV more in the first or 8 meV in the second, and that gain is counted. One that runs out of steps may have up to 50 meV left. The size correction (after Kumagai and Oba) uses a static permittivity of 9.9 to 17.2 by axis. Each of three sites of O had its own search through the charges. The numbers here are for the site O13, on which the defect costs least in r²SCAN, to within 0.05 eV, at a charge of 0. Of the 21 sites that O has, only three were calculated.", "Aligned by the mean electrostatic potential, HSE06's valence-band top lies 0.78 eV below r²SCAN's, and its conduction-band bottom 0.32 eV above r²SCAN's, whose gap is 4.86 eV with the supercell's settings. These values leave out spin–orbit coupling, which narrows the ground state's gap by 1.14 eV. Unless it is said below, a deep level stays put while those edges move, so its depth changes by that edge's shift.", "With r²SCAN, VASP also relaxed the states that are stable or nearly so in a larger supercell, of 232 atoms whose images lie 15.4 Å apart, and corrected them likewise. That changed their energies by −0.01 eV at +1, −0.02 eV at 0 with the hole trapped and +0.04 eV at −1. The results include those changes, while the structures, the relaxation that follows a capture and any other state's energy are the first cell's. Counting from the valence-band top, the first cell alone gave (+1/0) unsettled at 2.66 eV; (0/−1) at 3.27 eV.", "The level (+1/0) isn't settled, since if the localised hole comes out too deep, it comes out too near the valence band. The crossing (+1/−1) doesn't depend on that, and lies 2.99 eV above the valence-band top. At the level (0/−1) the hole is localised on and around one S (one with 3 O neighbours). Its energy is taken from the orbital that it empties, in the distorted cell with that orbital filled, since r²SCAN would spread it out, and moves with the valence-band top from r²SCAN to HSE06.", "At a charge of +1, it has 1 S at 1.57 Å, where O had 2 S at 1.61 to 1.65 Å (of which 1 S is now 2.83 Å away), and one S atom has moved 1.1 Å away from the defect's site. At a charge of −1, it has 1 S at 1.55 Å, where O had 2 S at 1.61 to 1.65 Å (of which 1 S is now 3.05 Å away), and lies 0.5 Å off the site, and one S atom has moved 1.1 Å away from the defect's site. At a charge of 0 the defect has the localised hole. 37% of its orbital is on one S, with 56% in all on three O nearby. The S's 3 bonds to O, of 1.54 Å, shorten by 0.06 Å. At one O, the angle between its two bonds opens from 128° to 138°.", "The following capture's numbers are only for information, and aren't settled, since the carrier is loosely trapped, and in GaN such a one's emission came out 0.8 eV too low. At a charge of 0 the defect can capture an electron from the conduction-band bottom, which frees 2.62 eV. The atoms then move, by 4.5 amu^½ Å in mass-weighted distance, and give 1.78 eV to phonons, so the emission peaks at 0.84 eV. Of that relaxation, 0.44 eV is the correction for the cell's size, mostly for the ions' polarisation beyond it. The motion and its forces are only those within the cell. By the forces that set off that motion, the phonons' mean energy is 85 meV, and so the Huang–Rhys factor is 21. That makes the band 0.92 eV wide at half its height in the cold, and 0.95 eV at 300 K. The two states' parabolas cross 0.10 eV up, which is the classical barrier to capture without light. Any error in HSE06's gap passes into these energies.", "The levels on the other sites are only for information, and are from r²SCAN's energies in the first supercell, counted from HSE06's valence-band top. On O11 it costs 0.09 eV less in mid-gap, and has (+1/−1) at 2.82 eV. On O21 it costs 0.45 eV more in mid-gap, and has (+1/−1) at 3.09 eV.", "By this method a hole also traps itself in the perfect crystal, by 1.37 eV, so no more than the rest of its depth binds it to the defect.", "These numbers aren't settled, and are only for information. Counted from the valence-band top, the runs put the level (+1/0) at 2.65 eV.", "F₂ and O₂ are taken as no richer than at 1000 K and 1 bar, and all else is at 0 K. With the Fermi level less than 2.03 eV above the valence-band top, or less than 2.01 eV below the conduction-band bottom, its energy is below zero, so it would form until it had pushed the Fermi level back.", "In GaN, two holes that spread as far over their neighbours as this one still came out about 0.2 eV too deep in the larger supercell. Only the nearest neighbours are listed, so longer bonds may be left out. An element's sites are numbered in the order in which the structure lists them. In such a compound of Bi, HSE06's gap may be too wide as well as too narrow, and the levels' depths err with it. The edges' error also passes into the formation energies of charged states, and of those with a shallow or localised carrier.", "The remaining notes are on the crystal's structure and ground state.", "The ground state's band edges weren't searched for again with spin–orbit coupling, so its gap with that may be too wide.", "Without spin–orbit coupling, a wide gap in r²SCAN of an oxide of Bi is typically within about 10% of the measured edge of absorption."]}, "run_times": {"this_property": ["Our DFT code, r²SCAN single point, 2 runs (58 atoms): 15 s (16 k-points) and 37 s (60 k-points) on 16 vCPUs (AMD EPYC).", "Our DFT code, HSE06 single point with band energies (58 atoms, 8 k-points, bands at 4 k-points): 5.1 min on 32 vCPUs (AMD EPYC).", "Our DFT code, r²SCAN single point with band energies (58 atoms, 30 k-points, bands at 4 k-points): 27 s on 16 vCPUs (AMD EPYC).", "Our DFT code, r²SCAN DFPT Γ-point phonons, permittivity and Born charges with their ground state (58 atoms, 16 k-points, further k-points of its own for the field's response): 5.3 min on 16 vCPUs (AMD EPYC).", "pydefect, finite-size charge corrections, 49 runs: 2 to 5 s each on 4 vCPUs, summing to 2.7 min.", "Its runs, timed or not, include those on the perfect crystal, and any on an element, but not those behind its hull of competing phases."]}}